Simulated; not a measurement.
{"formula": "VFe4AlSi2", "space_group": "R-3m", "property": "surface energy and band edges", "of": {"face": "(1 0 -1 1)", "termination": "half a plane of Al, with Fe at 0.42 Å beneath it as cut"}, "method": {"name": "r²SCAN on a slab, with HSE06 for the band edges that are marked so", "program": "dft", "known_error": "In our tests on ten faces, ionisation energies were on average 0.4 eV off in HSE06 and 0.8 in r²SCAN, and up to 1.1 and 1.7 too low (MgO), and seven faces' affinities 0.3 and 0.4 eV off on average, and up to 0.9 and 1.2; the surface energy is untested."}, "notes": ["The slab has no spin, so any moment that Fe would take up at the face is left out.", "The band edges given are the crystal's own.", "The surface stress is rough: in our test on one face of a metal, it went from 0.8 to 1.9 N/m with the mesh and the thickness.", "The cut leaves half of one plane on each side, and a face that ends in a whole plane can have very different values.", "The slab is bare and stoichiometric. A learned potential (PET-OMat) chose its cut and starting positions, from which r²SCAN relaxed it, with its middle held. A reconstruction may have been missed.", "The remaining notes are on the crystal's structure and ground state.", "In an intermetallic compound, boride, carbide or silicide of a transition metal, the gap in r²SCAN can be too wide as well as too narrow."], "caution": "Some of these results are doubtful; see the notes after them.", "values": {"surface_energy_J_per_m2": 3.37, "ionisation_energy_eV": 4.26, "electron_affinity_eV": 3.59, "ionisation_energy_hse06_eV": 4.28, "electron_affinity_hse06_eV": 2.86, "work_function_eV": 4.27, "gap_at_face_eV": 0.0, "tensile_surface_stress_averaged_over_directions_N_per_m": 2.8, "outer_atoms_move_out_from_slab_middle_A": {"Al": -0.08}}, "structure": {"cell": {"a": 3.92, "c": 19.24}, "sites": [["V", "3a", 0, 0, 0], ["Fe", "6c", 0, 0, 0.1236], ["Fe", "6c", 0, 0, 0.3732], ["Al", "3b", 0, 0, 0.5], ["Si", "6c", 0, 0, 0.2486]], "relaxed_in": "r²SCAN", "starting_structure": "a guess, made by putting other elements into another crystal's structure, and relaxing or resizing it with learned potentials", "slab": {"atoms": 96, "thickness_A": 20.1, "surface_cell": {"a": 6.8, "b": 7.84, "gamma": 73.3}}}, "ground_state": {"method": "r²SCAN", "program": "dft", "energy_above_hull_meV_per_atom": 0, "magnetic_order": "none"}, "notes_on_the_results": {"notes": ["The face has states of its own at the Fermi level. Moments or a larger reconstruction could open a gap and lower the energy.", "HSE06 was run on a mesh that is coarse for a slab with no gap, so its band edges are less sure.", "The cut breaks 23.5 Fe–Si (2.38 to 2.42 Å), 15.7 Fe–Al (2.41 to 2.44 Å), 11.8 Al–Si (2.76 Å), 7.8 V–Fe (2.39 Å) and 7.8 V–Si (2.79 Å) bonds per nm², besides 19.6 Fe–Fe (2.73 to 2.81 Å) contacts, for the two new faces together.", "Another cut of this face gives 3.38 J/m², as the mean of its two sides."]}, "run_times": {"this_property": ["The learned potential PET-OMat, first guess at the structure, which DFT may not use (8 atoms): 11 s on 4 vCPUs (Intel Xeon).", "The learned potential PET-OMat, screening and relaxations of candidate slabs, 3 runs (at most 128 atoms): from 29 s (1 face) to 4.6 min (15 faces) on 16 vCPUs (AMD EPYC), summing to 6.2 min.", "r²SCAN relaxation in a fixed cell, 14 runs (cell with vacuum): from 12 s (16 atoms, 100 k-points, 4 steps) to 3.7 min (96 atoms, 30 k-points, 4 steps) on 16 vCPUs, summing to 21 min.", "r²SCAN relaxation in a fixed cell (16 atoms, 36 k-points, cell with vacuum, 6 steps): 14 s on 4 vCPUs (AMD EPYC).", "r²SCAN single point, 19 runs: from 14 s (16 atoms, 240 k-points) to 3.7 min (48 atoms, 112 k-points, cell with vacuum) on 16 vCPUs, summing to 32 min.", "r²SCAN single point, 10 runs: from 9 s (16 atoms, 36 k-points, cell with vacuum) to 53 s (16 atoms, 196 k-points, cell with vacuum) on 4 vCPUs, summing to 4.8 min.", "HSE06 single point with band energies (8 atoms, 196 k-points, bands at 1 k-point): 12 s on 16 vCPUs (Intel Xeon).", "r²SCAN single point with band energies, 2 runs (8 atoms, bands at 1 k-point): 3 s (196 k-points) and 4 s (256 k-points) on 4 vCPUs (AMD EPYC).", "r²SCAN single point with band energies (96 atoms, 56 k-points, bands at 20 k-points, cell with vacuum): 7.8 min on 16 vCPUs (Intel Xeon).", "HSE06 single point, 5 runs (cell with vacuum): from 24 s (16 atoms, 36 k-points) to 10 min (64 atoms, 9 k-points) on 16 vCPUs, summing to 23 min.", "Together these used 24 vCPU-hours.", "These runs were for 5 cuts of its faces together."]}}